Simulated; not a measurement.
{"formula": "MnPO3F·2H2O", "space_group": "P-1", "property": "relaxed structure and formation energy", "method": {"name": "r²SCAN+U+rVV10 (U = 1.7 eV on Mn)", "program": "dft", "known_error": "On oxides and halides with a U in our tests, it missed measured formation enthalpies by 0.03 eV per atom and volumes by 2% on average. Its competing phases and elements may have used any of our builds. Put on one zero, their energies agreed within 0.13 meV per atom in nine of ten, but about one magnetic run in fifty ended in another state."}, "notes": ["The hull is built from a list of measured and predicted phases of these elements, in the same method. Most of those were relaxed by a learned potential and then loosely by DFT, which in a few left the potential's cell as it was.", "The energies of the metals with a U, and of O₂, F₂ and Cl₂, each have a shift that is fitted to measured formation enthalpies.", "In our tests on fluorides of Cr and Co, the method favoured the metal's higher valence by about 0.2 eV per metal atom, which bears on the energy above the hull.", "The formation energy leaves out zero-point energy, which matters with so much hydrogen.", "A label such as H1 counts that element's sites, in the structure's order.", "Our list of phases has no other structure of this formula, so none was compared.", "Its gap is called direct or indirect in the zone of the magnetic cell, which is twice as large as the crystal's primitive cell and folds its bands.", "In our tests on oxides of divalent Mn or Ni, the gap in r²SCAN with a U was mostly too narrow, by up to 1.8 eV.", "r²SCAN+U+rVV10 can choose the wrong magnetic order, or give one to a crystal that really has none."], "values": {"formation_energy_eV_per_atom": -1.827, "energy_above_hull_meV_per_atom": 10, "band_gap_eV": 4.2, "gap_is_direct": true, "least_direct_gap_eV": 4.2, "density_g_per_cm3": 2.83, "volume_Å3_per_atom": 9.25, "magnetic_order": "antiferromagnetic", "kind_of_order_is_decided_in_this_method": true, "net_moment_μB_per_formula_unit": 0.0, "dimensions_of_bonding": 2, "is_polar": false, "nearest_neighbours_Å": {"H–O": 0.97, "P–O": 1.51, "P–F": 1.58, "Mn–O": 2.15}, "neighbours": {"Mn": "6 O at 2.15 to 2.22 Å [MnO₆ octahedron, angles 81 to 103°]", "H1, H2 and H3": "1 O at 0.97 to 0.98 Å, facing 1 O at 1.90 to 1.99 Å (O–H···O 142 to 151°)", "H4": "1 O at 0.99 Å, facing 1 O at 1.74 Å (O–H···O 163°)", "P": "3 O (1 at 1.51 and 2 at 1.52 Å) and 1 F at 1.58 Å", "O1 and O4": "2 H at 0.97 to 0.99 Å (103 to 106° apart) and 1 Mn at 2.16 to 2.21 Å", "O2": "1 P at 1.52 Å and 2 Mn at 2.18 and 2.22 Å", "O3 and O5": "1 P at 1.51 to 1.52 Å and 1 Mn at 2.15 to 2.16 Å (P–O–Mn 134 to 138°)", "F": "1 P at 1.58 Å"}, "shortest_distances_of_other_pairs_Å": {"Mn–Mn": 3.35}, "lowest_mixture_of_other_formulas": [{"formula": "Mn(H2PO4)2·2H2O", "space_group": "P2_1/c", "share_of_atoms": 0.875, "formation_energy_eV_per_atom": -1.679, "structure_is_from": "the Materials Project"}, {"formula": "MnF2", "space_group": "Pbcn", "share_of_atoms": 0.125, "formation_energy_eV_per_atom": -2.944, "structure_is_from": "the Materials Project"}], "energy_above_that_mixture_meV_per_atom": 10}, "structure": {"cell": {"a": 5.436, "b": 5.663, "c": 7.891, "alpha": 80.63, "beta": 75.77, "gamma": 71.15}, "sites": [["Mn", "2i", 0.0288, 0.2987, 0.1799], ["H", "2i", 0.2223, 0.5768, 0.4689], ["H", "2i", 0.2334, 0.8397, 0.4803], ["H", "2i", 0.2843, 0.6687, 0.185], ["H", "2i", 0.4691, 0.3926, 0.1965], ["P", "2i", 0.3524, 0.0859, 0.7992], ["O", "2i", 0.1967, 0.6947, 0.5536], ["O", "2i", 0.2057, 0.316, 0.8995], ["O", "2i", 0.2549, 0.86, 0.8679], ["O", "2i", 0.2855, 0.499, 0.2343], ["O", "2i", 0.3482, 0.9725, 0.2346], ["F", "2i", 0.2793, 0.1687, 0.6117]], "relaxed_in": "r²SCAN+U+rVV10 (U = 1.7 eV on Mn)", "before_relaxation": {"source": "a calculated one from the Materials Project", "space_group": "P-1", "cell": {"a": 5.62, "b": 5.69, "c": 8.529, "alpha": 81.96, "beta": 74.68, "gamma": 71.6}, "sites": [["Mn", "2i", 0.0407, 0.2976, 0.1696], ["H", "2i", 0.1801, 0.596, 0.4833], ["H", "2i", 0.2119, 0.8509, 0.5044], ["H", "2i", 0.2856, 0.669, 0.1919], ["H", "2i", 0.4622, 0.3913, 0.2046], ["P", "2i", 0.3531, 0.0888, 0.8062], ["O", "2i", 0.137, 0.7208, 0.5625], ["O", "2i", 0.1881, 0.3175, 0.9021], ["O", "2i", 0.2515, 0.8639, 0.847], ["O", "2i", 0.2809, 0.4989, 0.2336], ["O", "2i", 0.3596, 0.9702, 0.2028], ["F", "2i", 0.325, 0.1798, 0.6225]]}}, "notes_on_the_results": {"notes": ["DFT reaches this structure both by itself and after a learned potential has taken the relaxation's first steps. No distortion of lower symmetry was looked for, except any that an order of spins or orbitals brings, so the crystal may be unstable against one.", "Through its 6 O, Mn shares an edge with 1 Mn, and corners with 4 P. Through its 3 O and 1 F, P shares corners with 4 Mn.", "The strongest bonds, judged by their lengths, form layers, and the shortest contact between those is H–O at 1.90 Å. Between atoms other than H it is O–O at 2.79 Å.", "The formation energy is relative to Mn's fitted energy, H₂ molecules, black P (measured enthalpies usually start from red P or else from white P, which lies higher), O₂'s fitted energy and F₂'s fitted energy.", "The MnF₂ in the mixture lies 3 meV per atom below its usual form, which is in space group P4_2/mnm (COD 9007535).", "Occupations of the d shells' natural orbitals, out of 1 for each spin, with U = 1.7 eV on Mn: Mn, majority 1.00 × 3, 0.99 × 2 and minority 0.08, 0.07, 0.02 × 3."]}, "run_times": {"relaxation_and_ground_state": ["The learned potential PET-OMat, first guess at the structure, which DFT may not use (24 atoms): 13 s on 4 vCPUs (AMD EPYC).", "r²SCAN+U+rVV10 single point, 32 runs (spin-polarised): from 8 s (24 atoms, 60 k-points, light settings) to 36 s (48 atoms, 60 k-points, light settings) on 16 vCPUs, summing to 7.3 min.", "r²SCAN+U+rVV10 relaxation, 9 runs (spin-polarised): from 10 s (24 atoms, 32 k-points, 2 steps) to 44 s (48 atoms, 24 k-points, 13 steps) on 16 vCPUs (AMD EPYC), summing to 4.0 min.", "r²SCAN+U+rVV10 single point with band energies, 2 runs (48 atoms, 105 k-points, spin-polarised): 39 s (bands at 14 k-points) and 55 s (bands at 68 k-points) on 16 vCPUs (AMD EPYC).", "Together these used 3.5 vCPU-hours."]}}